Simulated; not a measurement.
{"formula": "V2GeC", "space_group": "R3m", "property": "relaxed structure and formation energy", "method": {"name": "r²SCAN", "program": "dft", "known_error": "On alloys and other crystals with few anions or none in our tests, it missed measured formation enthalpies by 0.05 eV per atom and volumes by 1.5% on average. Its competing phases and elements may have used any of our builds. Put on one zero, their energies agreed within 0.13 meV per atom in nine of ten, but about one magnetic run in fifty ended in another state."}, "notes": ["A learned potential took the relaxation's first steps, and DFT finished it. No distortion of lower symmetry was looked for, except any that an order of spins or orbitals brings, so the crystal may be unstable against one.", "The hull is built from a list of measured and predicted phases of these elements, in the same method. Most of those were relaxed by a learned potential and then loosely by DFT, which in a few left the potential's cell as it was.", "In our tests the cohesive energies of 22 transition metals missed by 0.4 eV per atom on average, and a compound carries its elements' errors in proportion.", "The states at the Fermi level are averaged over about 0.1 eV.", "A label such as V1 counts that element's sites, in the structure's order.", "The formation energy is relative to bcc V, diamond Ge and graphite."], "structure": {"cell": {"a": 2.968, "c": 18.384}, "sites": [["V", "3a", 0, 0, 0], ["V", "3a", 0, 0, 0.2145], ["Ge", "3a", 0, 0, 0.4394], ["C", "3a", 0, 0, 0.6079]], "relaxed_in": "r²SCAN", "before_relaxation": {"source": "a calculated one from the Alexandria database", "space_group": "R3m", "cell": {"a": 2.978, "c": 18.658}, "sites": [["V", "3a", 0, 0, 0], ["V", "3a", 0, 0, 0.2158], ["Ge", "3a", 0, 0, 0.4402], ["C", "3a", 0, 0, 0.6085]]}}, "values": {"formation_energy_eV_per_atom": -0.503, "energy_above_hull_meV_per_atom": 34, "cohesive_energy_eV_per_atom": 5.71, "band_gap_eV": 0.0, "states_at_fermi_level_per_eV_per_atom": 0.62, "unenhanced_sommerfeld_coefficient_mJ_per_K2_per_mol_of_atoms": 1.46, "density_g_per_cm3": 6.62, "volume_Å3_per_atom": 11.69, "magnetic_order": "none", "dimensions_of_bonding": 3, "is_polar": true, "nearest_neighbours_Å": {"V–C": 2.03, "V–Ge": 2.6}, "neighbours": {"V1": "3 C at 2.03 Å, 3 Ge at 2.60 Å and 9 V (3 at 2.78 and 6 at 2.97 Å)", "V2": "3 C at 2.04 Å, 3 Ge at 2.63 Å and 9 V (3 at 2.78 and 6 at 2.97 Å)", "Ge": "6 V (3 at 2.60 and 3 at 2.63 Å) and 6 Ge at 2.97 Å", "C": "6 V (3 at 2.03 and 3 at 2.04 Å) [CV₆ octahedron, angles 86 to 94°]"}, "lowest_mixture_of_other_formulas": [{"formula": "V6C5", "space_group": "P3_112", "share_of_atoms": 0.5, "formation_energy_eV_per_atom": -0.662, "structure_is_from": "the Materials Project"}, {"formula": "V10Ge6C", "space_group": "P-31m", "share_of_atoms": 0.386, "formation_energy_eV_per_atom": -0.481, "structure_is_by_analogy": true}, {"formula": "Ge", "share_of_atoms": 0.114}], "energy_above_that_mixture_meV_per_atom": 14}, "measured": ["Measured on V2GeC (MAX phase, P63/mmc): Sommerfeld coefficient 4.75 mJ/(K²·mol of atoms) (low-temperature heat capacity).", "Measured on V2GeC (MAX phase, P63/mmc): band gap 0 eV (a metal, no gap).", "Measured on V2GeC (P63/mmc): density 6.5 g/cm³.", "Measured on V2GeC (P63/mmc): density 6.49 g/cm³ (theoretical density from lattice parameters)."], "notes_on_the_results": {"notes": ["Through its 3 C, each V shares edges with 3 V, and corners with 9 V (V–C–V 93 to 179°). That count leaves out Ge.", "The crystal lies 34 meV per atom above another structure of this formula, one from the Materials Project in space group P6_3/mmc. That structure has a formation energy of −0.536 eV per atom and 11.7 Å³ per atom, and is listed with 8 atoms in its primitive cell. On its own mesh of k-points, that structure's gap is zero in r²SCAN. The Materials Project or the COD lists a sample in that space group.", "No lower state came from starting with parallel or opposed spins."]}, "run_times": {"relaxation_and_ground_state": ["The learned potential PET-OMat, first guess at the structure, which DFT may not use (4 atoms): 5 s on 4 vCPUs (AMD EPYC).", "r²SCAN single point, 11 runs: from 4 s (4 atoms, 722 k-points, light settings) to 17 s (8 atoms, 392 k-points, spin-polarised, light settings) on 4 vCPUs (Intel Xeon), summing to 1.8 min.", "r²SCAN relaxation (4 atoms, 800 k-points, 5 steps): 11 s on 4 vCPUs (Intel Xeon).", "r²SCAN relaxation (4 atoms, 5,324 k-points, 5 steps): 11 s on 16 vCPUs (Intel Xeon).", "r²SCAN single point with band energies (4 atoms, 1,323 k-points, bands at 522 k-points): 14 s on 4 vCPUs (Intel Xeon).", "Together these used 12 vCPU-minutes."]}}